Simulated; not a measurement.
{"formula": "TlIn5I6", "space_group": "C2/m", "property": "orbital make-up of the electronic states", "method": {"name": "r²SCAN+rVV10, with Löwdin's projections of the states", "program": "our DFT code", "known_error": "In our tests on 61 crystals, our DFT code and VASP agreed within 0.05 eV on a centre and 1 point on a share nine times in ten, but another choice of orbitals often changes a share by 10 to 60% of itself, and typically moves a centre by 0.1 eV, or by 0.3 for an early metal's d and 0.7 for a metal's p."}, "notes": ["Our DFT code projects the states on free atoms' orbitals, made orthogonal by Löwdin's method, and our own script averages over energy, so counts and shares are approximate.", "A shell's centre is the mean energy of the middle 80% of its filled states, over all its element's atoms, and its marks are the means around their 10% and 90% points. Its count includes its share of the bonds, so a formally empty shell has one too.", "Energies are from the valence-band top, and states are counted down to −17 eV. A shell may have gaps between its marks, so its centre is a mean and needn't be a level. Weight in a distant band can pull a mark far out, and the centre too.", "The shares of the highest filled and the lowest empty state are means over any states that are degenerate with them. Those within 0.3 eV can differ, since a flatter band nearby can outweigh that state.", "The rest of the states lies in shells that aren't named, such as most elements' outer s, or in no orbital, as between the atoms.", "These states are calculated without spin–orbit coupling, which would split I 5p, In 5p and Tl 6p.", "The remaining notes are on the crystal's structure and ground state.", "Without spin–orbit coupling, the gap in r²SCAN+rVV10 of a halide of Tl or Pb is typically about 10% too narrow."], "values": {"filled_shells": {"Tl 6s": {"electrons_per_atom": 2.0, "centre_eV": -5.14, "lower_mark_eV": -6.0, "upper_mark_eV": -1.7}, "Tl 6p": {"electrons_per_atom": 1.0, "centre_eV": null, "lower_mark_eV": null, "upper_mark_eV": -1.5}, "In 5s": {"electrons_per_atom": 1.9, "centre_eV": -3.41, "lower_mark_eV": -5.3, "upper_mark_eV": -0.7}, "In 5p": {"electrons_per_atom": 1.0, "centre_eV": null, "lower_mark_eV": null, "upper_mark_eV": -1.6}, "I 5p": {"electrons_per_atom": 5.2, "centre_eV": -2.85, "lower_mark_eV": -4.8, "upper_mark_eV": -1.2}}, "shares_within_0.3_eV_of_the_valence_band_top_percent": {"I 5p": 49, "In 5s": 43, "In 5p": 4, "Tl 6s": 2, "Tl 6p": 1, "the rest": 2}, "shares_within_0.3_eV_of_the_conduction_band_bottom_percent": {"In 5p": 67, "Tl 6p": 13, "I 5p": 3, "In 5s": 1, "the rest": 16}, "shares_of_the_highest_filled_state_percent": {"I 5p": 52, "In 5s": 45, "Tl 6s": 2, "the rest": 1}, "shares_of_the_lowest_empty_state_percent": {"In 5p": 69, "Tl 6p": 13, "the rest": 18}}, "structure": {"cell": {"a": 8.444, "b": 14.62, "c": 8.442, "beta": 109.46}, "sites": [["Tl", "2a", 0, 0, 0], ["In", "2d", 0, 0.5, 0.5], ["In", "4g", 0, 0.3328, 0], ["In", "4h", 0, 0.1653, 0.5], ["I", "4i", 0.2525, 0, 0.7503], ["I", "8j", 0.2483, 0.3323, 0.7483]], "relaxed_in": "r²SCAN+rVV10", "starting_structure": "a calculated one from the Alexandria database"}, "ground_state": {"method": "r²SCAN+rVV10", "program": "our DFT code", "energy_above_hull_meV_per_atom": 55, "magnetic_order": "none"}, "notes_on_the_results": {"notes": ["Part of Tl 6p lies far down, among the s bands, which pull its lower mark down to −13.0 eV, and can pull its centre too, which comes out at −4.36 eV, so neither is given as a value.", "Part of In 5p lies far down, among the s bands, which pull its lower mark down to −13.0 eV, and can pull its centre too, which comes out at −4.26 eV, so neither is given as a value."]}, "run_times": {"this_property": ["Our DFT code, r²SCAN+rVV10 single point with density of states (12 atoms, 4×4×4 k-mesh, 448-point k-mesh for the density of states): 30 s on 16 vCPUs (AMD EPYC)."]}}